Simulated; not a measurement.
{"formula": "SnTaTe2", "space_group": "P-6m2", "property": "plasma frequency and Fermi velocity", "method": {"name": "r²SCAN+rVV10", "program": "The DFT code and BoltzTraP2 26.3.1", "known_error": "In our tests on 28 metals, its plasma frequencies missed the measured ones by 13% in the median and were mostly too high, most of all in the magnets Fe and FeSn, at 1.7 and 2.6 times the measured."}, "notes": ["BoltzTraP2 interpolated the bands from 148 irreducible k-points. The sums over the Fermi surface are at 300 K, without spin–orbit coupling. The plasma frequency is Drude's, unscreened. All electrons are taken to have one mean free path λ, which isn't calculated. Correlations that make electrons heavier are left out."], "structure": {"cell": {"a": 3.616, "c": 9.907}, "sites": [["Sn", "1a", 0, 0, 0], ["Ta", "1d", "1/3", "2/3", 0.5], ["Te", "2g", 0, 0, 0.3168]], "relaxed_in": "r²SCAN+rVV10", "starting_structure": "a calculated one from the Alexandria database"}, "values": {"plasma_frequency_eV": 3.42, "rms_fermi_velocity_1e5_m_per_s": 4.52, "resistivity_times_mean_free_path_1e-16_ohm_m2": 23.8, "lowest_plasma_frequency_eV": 1.83, "highest_plasma_frequency_eV": 3.98, "resistivity_times_mean_free_path_along_best_axis_1e-16_ohm_m2": 18.2, "resistivity_times_mean_free_path_along_worst_axis_1e-16_ohm_m2": 60.1}, "ground_state": {"method": "r²SCAN+rVV10", "program": "dft", "energy_above_hull_meV_per_atom": 113, "magnetic_order": "none"}, "notes_on_the_results": {"notes": ["The plasma frequency is 3.98 eV in the ab plane and 1.83 along c, with a root mean square of 3.42. On their own k-mesh, these sums have 0.61 states per eV and atom at the Fermi level.", "The resistivity times λ is 18.2 × 10⁻¹⁶ Ω m² in the ab plane and 60.1 along c, with a harmonic mean of 23.8."]}, "run_times": {"this_property": ["r²SCAN+rVV10 single point with band energies, 2 runs (4 atoms, 484 k-points): 14 s (bands at 63 k-points) and 15 s (bands at 148 k-points) on 4 vCPUs (Intel Xeon).", "r²SCAN+rVV10 single point with band energies (4 atoms, 484 k-points, bands at 320 k-points): 6 s on 16 vCPUs (AMD EPYC).", "BoltzTraP2, band interpolation and Boltzmann transport, 2 runs (4 atoms, 3 bands): 10 s (148 irreducible k-points) and 11 s (63 irreducible k-points) on 4 vCPUs (AMD EPYC).", "Together these used 4.9 vCPU-minutes."]}}